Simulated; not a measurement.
{"formula": "Ti3Ge", "space_group": "I-4", "property": "magnetic ground state among collinear orders", "method": {"name": "r²SCAN", "program": "dft", "known_error": "On metals with no moment on V to Ni or in an f shell in our tests, it told rightly whether a magnet has a net moment or is an antiferromagnet in 4 of 7, gave moments to 7 of 18 that have no magnetic order, and made weak magnets' moments several times too large."}, "notes": ["The moments are spins alone, and a site's is that within a sphere whose radius is about 0.4 of its atom's shortest bond.", "A label such as Ti1 counts that element's sites, in the structure's order.", "A real form can lie above another if it is made at high pressure or temperature. DFT can also misrank two forms, as r²SCAN puts rutile above anatase, and hcp Co above bcc."], "caution": "Some of these results are doubtful; see the notes after them.", "structure": {"cell": {"a": 10.205, "c": 5.143}, "sites": [["Ti", "8g", 0.0281, 0.1449, 0.2313], ["Ti", "8g", 0.0834, 0.6073, 0.0358], ["Ti", "8g", 0.1842, 0.7172, 0.4933], ["Ge", "8g", 0.037, 0.2081, 0.7264]], "relaxed_in": "r²SCAN", "starting_structure": "a calculated one from the Materials Project"}, "values": {"magnetic_order": "antiferromagnetic", "kind_of_order_is_decided_in_this_method": false, "net_moment_μB_per_formula_unit": 0.0, "site_moments_μB": {"Ti1": [0.2, -0.2], "Ti2": [0.39, -0.39], "Ti3": [0.06, -0.06]}, "list_of_orders": [{"order": "the ground state's order (spins opposed in all of the Ti2–Ti2 pairs at 2.93 Å)", "energy_meV_per_magnetic_atom": -1.9}, {"order": "no moments", "energy_meV_per_magnetic_atom": 0}]}, "ground_state": {"method": "r²SCAN", "program": "dft", "energy_above_hull_meV_per_atom": 16}, "notes_on_the_results": {"notes": ["By their coarse meshes of k-points, the list's energies can be several meV off.", "Another structure of this formula, one built by analogy in space group P4_2/n, lies 10 meV per atom below the crystal.", "The magnetic order is undecided, since the lowest states are too close to rank with confidence. The values are for one of them. Spins are parallel out to 2.77 Å, and opposed in all of the Ti2–Ti2 pairs at 2.95 Å and in none of the Ti1–Ti2 pairs at 2.95 Å. DFT often gives a metal weak moments that the real one lacks, so this one's may not be real.", "This is the lowest state found from 12 collinear starts. The list's distances and energies, per magnetic atom, are from rougher runs with fewer k-points, on the structure relaxed from parallel spins. With the two compared states relaxed and with the full k-points, this state lies 2.6 meV per magnetic atom below the state without moments. The atoms that count as magnetic here are 2/3 of the Ti."]}}